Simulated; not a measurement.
{"formula": "Cr5Mn", "space_group": "Cmmm", "property": "relaxed structure and formation energy", "method": {"name": "r²SCAN", "program": "dft", "known_error": "On magnetic metals in our tests, it missed measured formation enthalpies by 0.08 eV per atom and volumes by 2% on average. Its competing phases and elements may have used any of our builds. Put on one zero, their energies agreed within 0.13 meV per atom in nine of ten, but about one magnetic run in fifty ended in another state."}, "notes": ["A learned potential took the relaxation's first steps, and DFT finished it. No distortion of lower symmetry was looked for, except any that an order of spins or orbitals brings, so the crystal may be unstable against one.", "The hull is built from a list of measured and predicted phases of these elements, in the same method. Most of those were relaxed by a learned potential and then loosely by DFT, which in a few left the potential's cell as it was.", "In our tests the cohesive energies of 22 transition metals missed by 0.4 eV per atom on average, and a compound carries its elements' errors in proportion.", "The states at the Fermi level are averaged over about 0.1 eV.", "A label such as Cr1 counts that element's sites, in the structure's order.", "The formation energy is relative to antiferromagnetic bcc Cr and antiferromagnetic δ-Mn (lower in r²SCAN than its usual form).", "r²SCAN puts the magnetic metals Cr, Fe and Co too low in energy beside many of their compounds, so one that has been made can seem unstable, most of all where that element is among its competing phases. In our tests, the formation energies of CoSb, Co₂P, Zr₂Co, HfCo₂, FeGe, FeSi and Cr₃Si lay about 0.1 to 0.2 eV per atom above measured ones, but those of Pt's alloys with Cr or Fe (CrPt₃, FePt, FePt₃ and Fe₃Pt) lay about as far below.", "r²SCAN can give a metal moments that are too large, or that the real one lacks, and can choose the wrong order.", "r²SCAN's large moments on Cr made several metals' volumes over 5% too large in our tests."], "values": {"formation_energy_eV_per_atom": 0.031, "energy_above_hull_meV_per_atom": 31, "cohesive_energy_eV_per_atom": 3.41, "band_gap_eV": 0.0, "states_at_fermi_level_per_eV_per_atom": 0.53, "unenhanced_sommerfeld_coefficient_mJ_per_K2_per_mol_of_atoms": 1.26, "density_g_per_cm3": 6.53, "volume_Å3_per_atom": 13.34, "magnetic_order": "antiferromagnetic", "kind_of_order_is_decided_in_this_method": true, "net_moment_μB_per_formula_unit": 0.0, "dimensions_of_bonding": 3, "is_polar": false, "nearest_neighbours_Å": {"Cr–Cr": 2.58, "Cr–Mn": 2.59}, "neighbours": {"Cr1": "10 Cr (4 at 2.59, 2 at 2.98 and 4 at 3.00 Å) and 4 Mn at 2.59 Å", "Cr2": "12 Cr (8 at 2.59, 2 at 2.98 and 2 at 2.99 Å) and 2 Mn at 2.99 Å", "Cr3": "12 Cr (6 at 2.58 to 2.59 and 6 at 2.98 to 3.00 Å) and 2 Mn at 2.59 Å", "Mn": "12 Cr (8 at 2.59 and 4 at 2.99 Å) and 2 Mn at 2.98 Å"}, "lowest_mixture_of_other_formulas": [{"formula": "Cr", "share_of_atoms": 0.833}, {"formula": "Mn", "share_of_atoms": 0.167}], "energy_above_that_mixture_meV_per_atom": 31}, "structure": {"cell": {"a": 2.979, "b": 12.691, "c": 4.235}, "sites": [["Cr", "2a", 0, 0, 0], ["Cr", "4i", 0, 0.3332, 0], ["Cr", "4j", 0, 0.1672, 0.5], ["Mn", "2c", 0.5, 0, 0.5]], "relaxed_in": "r²SCAN", "before_relaxation": {"source": "a calculated one from the Alexandria database", "space_group": "Cmmm", "cell": {"a": 2.845, "b": 12.008, "c": 4.015}, "sites": [["Cr", "2a", 0, 0, 0], ["Cr", "4i", 0, 0.3347, 0], ["Cr", "4j", 0, 0.1673, 0.5], ["Mn", "2c", 0.5, 0, 0.5]]}}, "notes_on_the_results": {"notes": ["Another structure of this formula, one from Alexandria in space group Cmmm too, lies 3 meV per atom below the crystal, which counts as a tie, and has nearly the same volume."]}, "run_times": {"relaxation_and_ground_state": ["The learned potential PET-OMat, first guess at the structure, which DFT may not use (6 atoms): 11 s on 4 vCPUs (AMD EPYC).", "r²SCAN single point (6 atoms, 120 k-points, spin-polarised): 19 s on 4 vCPUs (AMD EPYC).", "r²SCAN relaxation, 7 runs (spin-polarised): from 15 s (12 atoms, 216 k-points, 2 steps) to 32 s (12 atoms, 216 k-points, 9 steps) on 16 vCPUs (Intel Xeon), summing to 2.8 min.", "r²SCAN single point, 37 runs (spin-polarised): from 10 s (6 atoms, 450 k-points, light settings) to 70 s (12 atoms, 240 k-points, light settings) on 4 vCPUs, summing to 15 min.", "r²SCAN single point, 6 runs (12 atoms, spin-polarised): from 13 s (240 k-points, light settings) to 22 s (540 k-points) on 16 vCPUs (Intel Xeon), summing to 96 s.", "r²SCAN single point with band energies (12 atoms, 540 k-points, bands at 267 k-points, spin-polarised): 38 s on 16 vCPUs (Intel Xeon).", "Together these used 2.4 vCPU-hours."]}}